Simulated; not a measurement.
{"subject": "Segregation of Ru in place of Al to the Σ9 (221)[1-10] symmetric tilt boundary of RuAl (CsCl type)", "series": ["Guests in place of Al at the Σ9 (221)[1-10] symmetric tilt boundary of RuAl (CsCl type), in which the guest changes", "Ru in place of Al at the grain boundaries of RuAl (CsCl type), in which the boundary changes"], "method": "Plane-wave PAW r²SCAN, at a cutoff of 450 eV, with no spin–orbit coupling, zero-point energy or entropy. The periodic cell has 144 sites and one guest for every 0.80 nm² of the boundary, 8.9 Å from its images. Its size is fixed, and its second boundary, whose atoms are held, is 12.2 Å away. The learned potential PET-MAD proposed forms at the boundary from 36 starts. r²SCAN relaxed 5 of those forms, mostly the likeliest to be lowest. The perfect crystal, in a cell of 128 sites, was searched likewise. A guest beside a vacancy wasn't tried, and a large one may lie lower there. Relaxations ran to 0.015 eV/Å, looser than the program's default, on 5 k-points with a Gaussian smearing of 0.25 eV. Each energy is a single point on 30 k-points, at a smearing of 0.15 eV, with a search for lower electronic states, extrapolated to no smearing. In those the program solves a few k-points and interpolates to the rest, which isn't its default, and the search's trials take a coarser mesh. The other cells' meshes are about as dense. The other methods are such single points on r²SCAN's lowest structures, scaled to their own volume of RuAl: PBEsol (360 eV, lengths × 0.9975) and RPBE (360 eV, lengths × 1.0131). Neighbours are an element's atoms up to 1.25 times as far as its nearest. A segregation energy is a form's energy less that of the guest's lowest form in the perfect crystal, so a negative one means that the boundary binds it. Whether the guest would dissolve or precipitate isn't tested.", "known_errors": "In our tests on 6 cases in conducting compounds, twice the area moved the lowest segregation energy by 0.03 eV on average (3% of the mean size, and at most 0.05 eV), and the change in the work of separation by 0.02 eV on average (2% of the mean size, and at most 0.03 eV). Harder searches on other potentials found a form over 0.05 eV lower, in the bulk or at the boundary, in 1 of 20 random cases, and on the faces in 1 of 20. The wider cells were of NiAl, RuAl and TiN, the searches were in those, ZrN and TaN, and neither had a silicide or an antisite.", "lab_check": "Too few measurements could be compared to pass or fail our segregation energies in conducting compounds. Against the only one, a loosely measured free energy in NiAl, r²SCAN bound the guest too strongly, by 438% of the measured size.", "clean_boundary": {"method": "r²SCAN", "crystal": "CsCl type", "sigma": 9, "disorientation_deg": 38.94, "energy_J_m2": 1.582, "excess_volume_A": 0.28, "work_of_separation_J_m2": 3.98, "roomiest_hole_radius_A": 2.03, "roomiest_hole_radius_in_the_bulk_A": 1.67, "repeat_in_coincidence_cells": 1, "found_by": "A search of 1,009 trials on interatomic potentials, ranked by the learned PET-MAD, varied the grains' slide, the boundary's number of atoms and its repeat, at the crystal's composition. r²SCAN relaxed the lowest candidates, and this is the lowest of those that ended soundly, or the simplest that ties with it. Another form lies within 3% of its energy."}, "in_the_perfect_crystal": [{"form": "in place of Al", "r²SCAN": {"site_without_the_guest": {"neighbours": "8 Ru at a mean 2.58 Å and 6 Al at a mean 2.98 Å", "Voronoi_volume_A3": 13.3}, "guest_to_neighbours_A": {"Ru": [2.59, 2.59, 2.59, 2.59, 2.59, 2.59, 2.6, 2.6], "Al": [2.99, 2.99, 2.99, 2.99, 2.99, 2.99]}, "guest_Voronoi_volume_A3": 13.4, "largest_move_of_the_host_A": 0.03, "guest_Bader_charge_e": 0.07, "guest_Hirshfeld_moment_muB": 1.43}, "PBEsol": {"guest_Hirshfeld_moment_muB": 1.18}, "RPBE": {"guest_Hirshfeld_moment_muB": 1.3}}], "at_the_boundary": [{"form": "in place of Al, on the plane (the tightest site)", "such_places_per_nm2": 3.75, "r²SCAN": {"site_without_the_guest": {"neighbours": "6 Ru at a mean 2.48 Å and 5 Al at a mean 2.78 Å", "Voronoi_volume_A3": 12.7}, "guest_to_neighbours_A": {"Ru": [2.42, 2.42, 2.43, 2.43, 2.6, 2.6], "Al": [2.74, 2.74, 2.74, 2.75, 3.07]}, "guest_Voronoi_volume_A3": 12.9, "largest_move_of_the_host_A": 0.06, "guest_Bader_charge_e": -0.71, "guest_Hirshfeld_moment_muB": 0.0, "segregation_energy_eV": -0.22}, "PBEsol": {"guest_Hirshfeld_moment_muB": 0.0}, "RPBE": {"guest_Hirshfeld_moment_muB": 0.0}}, {"form": "in place of Al, on the plane (the roomiest site)", "such_places_per_nm2": 3.75, "r²SCAN": {"site_without_the_guest": {"neighbours": "10 Ru at a mean 2.82 Å and 7 Al at a mean 3.35 Å", "Voronoi_volume_A3": 16.3}, "guest_to_neighbours_A": {"Ru": [2.61, 2.61, 2.64, 2.64, 2.73, 2.73, 2.85, 2.97, 3.18, 3.26], "Al": [3.02, 3.1, 3.2, 3.42, 3.42, 3.69, 3.69]}, "guest_Voronoi_volume_A3": 16.0, "largest_move_of_the_host_A": 0.08, "guest_Bader_charge_e": 0.03, "guest_Hirshfeld_moment_muB": 0.75, "segregation_energy_eV": -0.17}}, {"form": "in place of Al, 1.7 Å from the plane", "such_places_per_nm2": 7.49, "r²SCAN": {"site_without_the_guest": {"neighbours": "7 Ru at a mean 2.60 Å and 7 Al at a mean 3.00 Å", "Voronoi_volume_A3": 14.1}, "guest_to_neighbours_A": {"Ru": [2.52, 2.62, 2.62, 2.63, 2.69, 2.69, 2.72], "Al": [2.71, 2.71, 2.99, 3.05, 3.05, 3.05, 3.22]}, "guest_Voronoi_volume_A3": 14.4, "largest_move_of_the_host_A": 0.16, "guest_Bader_charge_e": -0.16, "guest_Hirshfeld_moment_muB": 1.22, "segregation_energy_eV": -0.12}}, {"form": "in place of Al, 2.6 Å from the plane", "such_places_per_nm2": 7.49, "r²SCAN": {"site_without_the_guest": {"neighbours": "8 Ru at a mean 2.57 Å and 6 Al at a mean 3.13 Å", "Voronoi_volume_A3": 13.3}, "guest_to_neighbours_A": {"Ru": [2.5, 2.55, 2.55, 2.57, 2.57, 2.6, 2.6, 2.76], "Al": [2.9, 2.99, 2.99, 3.02, 3.48, 3.48]}, "guest_Voronoi_volume_A3": 13.6, "largest_move_of_the_host_A": 0.11, "guest_Bader_charge_e": 0.05, "guest_Hirshfeld_moment_muB": 1.39, "segregation_energy_eV": 0.15}}], "lowest_form": {"segregation_energy_eV": {"r²SCAN": -0.22, "PBEsol": -0.55, "RPBE": -0.44}, "agreement": "The methods agree on the sign. In r²SCAN, PBEsol and RPBE the boundary binds the guest. They span 0.33 eV, or 60% of the largest."}, "cohesion": {"method": "The cell is parted at the weakest cut that was found for the clean boundary (others may be as weak) by 13 Å of vacuum, with a dipole correction, and relaxed. The change in the work of separation is the guest's energy on the faces less that in its lowest form at the boundary (Rice and Wang's measure), so a positive one strengthens it and a negative one embrittles it. This is ideal brittle parting, with no plasticity, and it matters only as far as the guest gathers there. r²SCAN relaxed 3 of the potential's forms on the faces.", "lab_check": "Too few measurements could be compared to pass or fail our changes to cohesion in conducting compounds. r²SCAN had the right sign for 0 of 2 guests that mechanical tests find to strengthen NiAl's boundaries, or for 2 of 2 with the guest left where the cut finds it. No other compound was checked.", "doubts": ["Some of these results are doubtful; see the notes after them."], "with_the_guest_in_its_lowest_form_on_or_just_under_either_face": {"form": "in place of Al, in the outermost plane of a face that ends in Al and Ru", "r²SCAN": {"site_without_the_guest": {"neighbours": "4 Ru at a mean 2.50 Å and 3 Al at a mean 2.88 Å"}, "guest_to_neighbours_A": {"Ru": [2.45, 2.47, 2.51, 2.51], "Al": [2.92, 2.93, 2.93]}, "largest_move_of_the_host_A": 0.09, "guest_Bader_charge_e": -0.11, "guest_Hirshfeld_moment_muB": 1.27, "change_in_work_function_eV": -0.03, "segregation_energy_eV": -0.07}, "PBEsol": {"guest_Hirshfeld_moment_muB": 0.0}, "RPBE": {"guest_Hirshfeld_moment_muB": 0.5}, "change_in_work_of_separation_eV_per_guest": {"r²SCAN": 0.15, "PBEsol": 0.36, "RPBE": 0.18}, "at_this_coverage": {"r²SCAN": {"J_m2": 0.03, "percent_of_the_clean_work": 0.8}}, "agreement": "The methods agree on the sign. In r²SCAN, PBEsol and RPBE it raises the work of separation of the boundary. They span 0.21 eV, or 58% of the largest."}, "with_the_guest_left_where_that_cut_finds_it": "the same form", "notes_on_the_results": {"doubts": ["In r²SCAN, PBEsol and RPBE, on the faces, the cell without the guest is magnetic, and the guest can change its moments.", "So its faces are metastable, and the value of a guest that disturbs them is unsure by up to about 0.4 eV."]}}, "structure": {"about": "The lowest form at the boundary, relaxed in r²SCAN, in Å, from the guest outwards. The boundary is normal to z.", "cell": [[6.328, 6.328, 0.0], [-6.328, 6.328, 0.0], [0.0, 0.0, 24.43]], "atoms": "Ru 0.00 0.00 0.00; Ru 0.00 0.98 2.21; Ru 0.00 0.98 -2.21; Ru 0.00 -2.08 1.26; Ru 0.00 -2.08 -1.26; Ru 2.06 1.59 0.00; Ru -2.06 1.59 0.00; Al 2.13 -0.45 1.67; Al -2.13 -0.45 1.67; Al -2.13 -0.45 -1.67; Al 2.13 -0.45 -1.67; Al 0.00 3.07 0.00; Al 0.00 -1.18 3.71; Al 0.00 -1.18 -3.72; Al 2.13 -3.35 -0.01; Al -2.13 -3.35 0.00; Al -2.15 2.23 2.67; Al 2.15 2.23 2.67; Al 2.15 2.23 -2.67; Al -2.15 2.23 -2.67; Al 4.24 0.09 0.00; Al -4.25 0.09 0.00; Ru 2.06 -2.61 2.93; Ru -2.06 -2.61 2.93; Ru -2.06 -2.61 -2.93; Ru 2.06 -2.61 -2.93; Ru 2.09 0.20 4.15; Ru -2.09 0.20 4.15; Ru -2.09 0.20 -4.15; Ru 2.10 0.20 -4.15; Ru 0.00 -4.71 0.00; Ru 0.00 3.68 2.95; Ru 0.00 3.68 -2.95; Ru 4.22 0.92 2.18; Ru -4.22 0.92 2.18; Ru -4.22 0.92 -2.18; Ru 4.22 0.92 -2.18; Ru -4.21 -2.06 -1.26; Ru 4.22 -2.06 1.26; Ru -4.22 -2.06 1.26; Ru 4.22 -2.06 -1.26; Al 0.00 -4.17 2.69; Al 0.00 -4.17 -2.69; Al 0.00 1.64 4.70; Al 0.00 1.64 -4.71; Al 4.21 -1.19 3.68; Al -4.21 -1.19 3.68; Al -4.21 -1.19 -3.68; Al 4.21 -1.19 -3.68; Ru 0.00 -3.32 5.10; Ru 0.00 -3.32 -5.11; Al 0.00 5.86 -1.68; Al 0.00 5.86 1.68; Ru 0.00 -0.51 6.13; Ru 0.00 -0.51 -6.13; Al 2.11 -1.94 5.55; Al -2.11 -1.94 5.55; Al -2.11 -1.94 -5.55; Al 2.11 -1.94 -5.55; Ru -2.12 3.01 5.10; Ru 2.12 3.01 5.10; Ru -2.12 3.01 -5.10; Ru 2.12 3.01 -5.10; Al 4.22 1.63 4.64; Al -4.22 1.63 4.64; Al -4.22 1.63 -4.65; Al 4.22 1.63 -4.65; Al 2.11 0.95 6.66; Al -2.11 0.95 6.66; Al -2.11 0.95 -6.66; Al 2.11 0.95 -6.66; Al 0.00 4.37 5.56; Al 0.00 4.37 -5.57; Ru 4.21 -0.50 6.10; Ru -4.21 -0.50 6.10; Ru -4.21 -0.50 -6.11; Ru 4.21 -0.50 -6.11; Ru 0.00 -6.16 4.17; Ru 0.00 -6.16 -4.18; Ru 0.00 2.32 7.14; Ru 0.00 2.32 -7.15; Al 0.00 -2.64 7.58; Al 0.00 -2.64 -7.58; Ru 2.11 -1.19 8.05; Ru -2.11 -1.19 8.05; Ru 2.11 -1.19 -8.05; Ru -2.11 -1.19 -8.05; Ru 2.11 -4.01 7.12; Ru -2.11 -4.01 7.12; Ru -2.11 -4.01 -7.12; Ru 2.11 -4.01 -7.12; Al 0.00 0.18 8.54; Al 0.00 0.18 -8.55; Al 0.00 -5.39 6.66; Al 0.00 -5.39 -6.67; Al -2.11 3.69 7.57; Al 2.11 3.69 7.57; Al -2.11 3.70 -7.57; Al 2.11 3.70 -7.57; Al 4.22 0.18 8.53; Al -4.22 0.18 8.53; Al -4.22 0.18 -8.53; Al 4.22 0.18 -8.53; Ru 0.00 5.14 8.05; Ru 0.00 5.14 -8.06; Ru -2.11 1.62 9.28; Ru 2.11 1.62 9.28; Ru 2.11 1.62 -9.28; Ru -2.11 1.62 -9.28; Al 0.00 3.12 9.57; Al 0.00 3.12 -9.58; Ru 0.00 -1.92 10.03; Ru 0.00 -1.92 -10.03; Al -2.11 -3.21 9.56; Al 2.11 -3.21 9.56; Al -2.11 -3.21 -9.57; Al 2.11 -3.21 -9.57; Ru 0.00 -4.71 9.28; Ru 0.00 -4.71 -9.28; Al -2.11 -0.56 10.54; Al 2.11 -0.56 10.54; Al -2.11 -0.56 -10.55; Al 2.11 -0.56 -10.55; Ru 0.00 1.05 10.95; Ru 0.00 1.05 -10.95; Ru 4.22 -1.92 10.03; Ru -4.22 -1.92 10.03; Ru -4.22 -1.92 -10.03; Ru 4.22 -1.92 -10.03; Ru -4.22 1.05 10.95; Ru 4.22 1.05 10.95; Ru -4.22 1.05 -10.95; Ru 4.22 1.05 -10.95; Al 0.00 5.77 10.54; Al 0.00 5.77 -10.55; Al 0.00 -1.11 12.21; Al -2.11 2.31 12.21; Al 2.11 2.31 12.21; Ru -2.11 -2.62 12.21; Ru 2.11 -2.62 12.21; Ru 0.00 3.71 12.21; Al 0.00 -4.01 12.21; Al -4.22 -1.11 12.21; Al 4.22 -1.11 12.21"}, "run_times": ["relaxations with the learned potential PET-MAD, which propose the guest's sites, 3 runs (128 to 144 atoms): 39 to 296 s each on 16 vCPUs (AMD EPYC).", "r²SCAN relaxation, 13 runs (128 to 144 atoms): 93 to 1,357 s each on 8 vCPUs (AMD EPYC, Intel Xeon).", "r²SCAN single point, with a search for lower electronic states, in the DFT code (128 atoms): 162 s on 16 vCPUs (AMD EPYC).", "r²SCAN single point, with a search for lower electronic states, in the DFT code, 12 runs (128 to 144 atoms): 31 to 96 s each on one H200.", "PBEsol stresses of the perfect crystal, for its lattice, in the DFT code (2 atoms): 5 s on 16 vCPUs (AMD EPYC).", "PBEsol single point, with a search for lower electronic states, in the DFT code, 5 runs (128 to 144 atoms): 16 to 48 s each on one H200.", "RPBE stresses of the perfect crystal, for its lattice, in the DFT code (2 atoms): 5 s on 16 vCPUs (AMD EPYC).", "RPBE single point, with a search for lower electronic states, in the DFT code, 4 runs (128 to 144 atoms): 16 to 65 s each on one H200.", "RPBE single point, with a search for lower electronic states, in the DFT code (128 atoms): 21 s on one H100.", "PBEsol single point, with a search for lower electronic states, in the DFT code (144 atoms): 277 s on 16 vCPUs (AMD EPYC).", "RPBE single point, with a search for lower electronic states, in the DFT code (144 atoms): 305 s on 16 vCPUs (AMD EPYC).", "r²SCAN relaxation (144 atoms): 481 s on 16 vCPUs (AMD EPYC).", "r²SCAN relaxation, 4 runs (144 atoms): 21 to 32 s each on one H200."]}